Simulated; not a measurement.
{"material": "amorphous Si₉₀Li₁₀ oxide", "nominal_atomic_percent": {"Li": 3.51, "O": 64.91, "Si": 31.58}, "how_its_cells_were_made": "The learned potential PET-MAD-S 1.6 cooled 6 melts of about 101 atoms (starting temperature 4400 to 4500 K) at 120 K/ps, with its pressure corrected to DFT's, to 45% of their starting temperature, and then to 300 K in a few ps. VASP, in r²SCAN+rVV10 without spin, then relaxed each glass's atoms and volume at 0 K. Springs kept the hot anions from pairing. So fast a quench leaves more disorder than a real glass has, and the composition may really crystallise or unmix.", "cell": "Number 2 of 6. One cell's values scatter about the glass's.", "atoms_in_the_cell": {"Li": 4, "O": 66, "Si": 32}, "structure": {"method": "A learned potential's quench, last relaxed in r²SCAN+rVV10 by our DFT code.", "cubic_cell_side_angstrom": 11.449, "positions_angstrom": {"Li": [[9.28, 0.39, 9.35], [9.11, 3.89, 9.72], [6.63, 2.8, 5.14], [7.05, 1.46, 9.78]], "O": [[5.08, 2.6, 5.93], [3.97, 4.61, 4.65], [5.66, 2.48, 11.02], [1.3, 8.68, 9.94], [5.27, 10.66, 2.12], [5.04, 10.22, 4.44], [9.87, 0.15, 4.76], [2.72, 9.93, 3.04], [0.16, 10.87, 8.95], [0.35, 4.13, 7.46], [0.47, 4.43, 2.56], [8.31, 6.54, 1.06], [0.74, 8.51, 2.03], [11.17, 2.43, 5.64], [1.71, 6.36, 7.0], [7.08, 8.93, 7.85], [5.29, 2.66, 2.19], [7.72, 2.29, 1.18], [0.6, 11.11, 1.82], [3.59, 1.36, 0.7], [9.87, 9.73, 2.24], [11.04, 6.32, 8.51], [7.44, 11.24, 3.67], [10.16, 8.64, 9.21], [10.34, 2.36, 3.24], [4.04, 5.08, 10.94], [8.91, 2.02, 10.26], [3.45, 7.6, 11.23], [7.58, 10.97, 6.26], [7.58, 11.4, 8.84], [10.01, 7.22, 3.01], [1.85, 5.14, 9.34], [6.91, 7.83, 5.49], [6.37, 6.28, 7.45], [4.44, 0.67, 9.68], [2.46, 9.9, 0.45], [5.03, 6.83, 3.69], [7.98, 5.09, 10.27], [0.52, 10.84, 6.36], [3.8, 9.6, 9.61], [11.31, 9.13, 4.38], [10.78, 10.06, 11.24], [4.39, 6.74, 9.03], [10.24, 3.17, 0.8], [6.84, 8.68, 3.09], [5.26, 10.74, 7.65], [8.82, 7.11, 7.35], [8.4, 1.93, 5.11], [4.16, 4.73, 7.27], [1.98, 8.81, 6.04], [6.53, 4.63, 1.02], [2.62, 3.02, 2.48], [2.98, 5.57, 2.37], [1.73, 4.33, 0.35], [9.36, 4.71, 2.74], [2.38, 3.1, 6.11], [4.11, 7.29, 6.54], [0.88, 1.61, 7.77], [10.98, 8.39, 6.8], [9.65, 0.61, 0.97], [3.65, 0.89, 3.36], [6.05, 6.8, 11.15], [3.11, 2.87, 10.04], [2.51, 6.8, 4.52], [7.58, 6.23, 3.6], [2.65, 11.17, 7.92]], "Si": [[3.81, 1.99, 2.19], [10.82, 8.6, 2.94], [1.96, 4.38, 1.94], [10.51, 3.69, 2.32], [11.36, 9.52, 9.85], [4.76, 6.2, 7.57], [0.91, 2.82, 6.7], [4.06, 10.79, 3.26], [0.45, 9.31, 5.85], [9.13, 2.03, 0.39], [3.94, 3.67, 6.0], [7.28, 5.75, 0.05], [4.17, 1.85, 10.72], [6.52, 7.37, 4.0], [4.05, 10.9, 8.68], [1.09, 0.02, 7.75], [2.66, 4.37, 10.49], [8.82, 6.21, 2.55], [10.05, 1.79, 4.7], [6.29, 10.17, 3.32], [2.76, 8.93, 10.65], [6.89, 10.54, 7.71], [10.21, 7.6, 7.96], [2.58, 7.32, 6.04], [1.65, 9.85, 1.84], [3.67, 5.94, 3.8], [7.29, 7.55, 7.04], [0.91, 5.5, 8.08], [8.24, 0.24, 5.01], [4.56, 6.58, 10.61], [10.56, 10.78, 1.22], [6.32, 3.06, 0.99]]}}, "density": {"method": "The volume that VASP's r²SCAN+rVV10 gave after the learned potential's quench.", "known_error": "It was 4% from the measured density (root mean square) in 45 oxide glasses and dense films.", "g_per_cm3": 2.19}, "thermal_conductivity": {"method": "Calculated by the harmonic theory of Allen and Feldman, in r²SCAN+rVV10 without spin, by our plane-wave PAW DFT code. That relaxed the cell's atoms again at its volume, to 0.003 eV/Å, and found its force constants by perturbation theory, at 500 eV and Γ. They were interpolated to 4×4×4 wavevectors, with the long-ranged forces of the Born charges. A mode's diffusivity sums its couplings to the others by the heat flux, and we gave that sum's delta function a Gaussian's standard deviation of 1.4 meV, which is four spacings of the lower half of the modes. The modes have Bose–Einstein statistics, and the structure is frozen at every temperature. Anharmonicity, the long free paths of sound waves, any electrons' heat and a film's interfaces are left out.", "known_error": "It usually reads low, and it failed its check on films. For about 55 bulk oxide glasses at room temperature, it gave a median 0.8 of the measured value, and 0.65 to 1.1 for eight in ten. About a quarter of those were measured as diffusivities, which we multiplied by our own heat capacities. For 19 oxide and nitride films the median was 0.8 too, but that range was 0.5 to 1.6, and it predicted the changes between one laboratory's films no better than assuming none. In–Zn and In–Ga–Zn oxides read 0.45 to 0.75, and no oxide of Hf or Zr could be checked. Other temperatures are nearly unchecked, and the cold values can be much lower still, as Si₃N₄'s was at 100 K.", "at_300_k_w_per_m_k": 0.947, "along_x_y_and_z_at_300_k_w_per_m_k": [1.09, 0.955, 0.802], "by_temperature_w_per_m_k": {"100 K": 0.474, "150 K": 0.66, "200 K": 0.787, "250 K": 0.879, "300 K": 0.947, "400 K": 1.04, "500 K": 1.1, "600 K": 1.14}}, "dielectric_response": {"method": "Perturbation theory in r²SCAN+rVV10 by our DFT code, on a shifted 2×2×2 mesh, with the ions' part from the harmonic modes at Γ. One soft mode can dominate that part in a cell.", "known_error": "These weren't themselves checked against measurements. In 356 oxide cells both constants were a median 2% above those of a method in VASP, whose static constant erred by about 25% against measured oxides. That one was 1.6 to 1.8 times too high for five of nine films with much La or Zr, and only 0.4 to 0.6 of the four highest measured constants, those of Nb₂O₅, SrTa₂O₆, LaLuO₃ and a bismuth borate.", "electronic_dielectric_constant": 2.16, "static_dielectric_constant": 4.25, "mean_born_charges_e": {"Li": 1.04, "O": -1.6, "Si": 3.17}}, "run_times": ["r²SCAN+rVV10 relaxation, perturbation theory with a field and Allen–Feldman sums in our DFT code (102 atoms): 395 s on 16 vCPUs (AMD EPYC)."]}